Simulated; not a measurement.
{"formula": "Mn2Cr13S20", "space_group": "P-1", "property": "Bader charges", "method": {"name": "r²SCAN, with Bader's analysis of the density", "program": "our DFT code", "known_error": "In our tests on over 100 crystals, our DFT code's and VASP's mean charges of an element differed by 0.01 e in the median, and by about 0.3 e at most, in perchlorates, where our DFT code's match a calculation with all the electrons."}, "notes": ["Sites are numbered by element in the order of the structure's list, and are given only where an element's atoms differ by 0.05 e or more.", "A Bader charge is not an oxidation state: in a salt it's usually smaller, and in an alloy it also counts how the atoms share the space.", "Our own script averages the atoms' charges, and gives any maximum of the density on a bond between two like atoms of a non-metal or metalloid to those atoms.", "Electrons between the atoms, as in an electride, count as an atom's unless the density has a maximum there.", "The remaining notes are on the crystal's structure and ground state.", "r²SCAN can give a metal moments that are too large, or that the real one lacks, and can choose the wrong order.", "r²SCAN's large moments on Cr made several metals' volumes over 5% too large in our tests."], "caution": "The crystal's structure or ground state is in some doubt; see the notes after the results.", "structure": {"cell": {"a": 8.398, "b": 8.286, "c": 9.141, "alpha": 76.46, "beta": 75.05, "gamma": 87.15}, "sites": [["Mn", "2i", 0.1925, 0.1925, 0.1977], ["Cr", "1a", 0, 0, 0], ["Cr", "2i", 0.0503, 0.5339, 0.8099], ["Cr", "2i", 0.1497, 0.6631, 0.3902], ["Cr", "2i", 0.2571, 0.7289, 0.0092], ["Cr", "2i", 0.3517, 0.8643, 0.5877], ["Cr", "2i", 0.3988, 0.3999, 0.4018], ["Cr", "2i", 0.4498, 0.9341, 0.2129], ["S", "2i", -0.0011, 0.2551, 0.805], ["S", "2i", 0.0944, 0.375, 0.3953], ["S", "2i", 0.1073, 0.825, 0.8055], ["S", "2i", 0.1949, 0.9386, 0.4018], ["S", "2i", 0.2027, 0.4555, 0.9998], ["S", "2i", 0.2974, 0.5725, 0.5924], ["S", "2i", 0.3046, 0.0201, 0.003], ["S", "2i", 0.3931, 0.1424, 0.5994], ["S", "2i", 0.4072, 0.6557, 0.2024], ["S", "2i", 0.501, 0.7707, 0.7913]], "relaxed_in": "r²SCAN", "starting_structure": "a calculated one from the Materials Project"}, "values": {"mean_charges_e": {"Mn": 1.28, "Cr": 1.36, "S": -1.01}, "charges_of_unlike_sites_e": {"Cr1": 1.29, "Cr2": 1.38, "Cr3": 1.38, "Cr4": 1.39, "Cr5": 1.38, "Cr6": 1.28, "Cr7": 1.37, "S1": -0.97, "S2": -1.05, "S3": -1.05, "S4": -0.98, "S5": -0.97, "S6": -1.04, "S7": -1.05, "S8": -0.97, "S9": -0.97, "S10": -1.06}, "mean_basin_volumes_Å3": {"Mn": 10.8, "Cr": 9.8, "S": 22.4}}, "ground_state": {"method": "r²SCAN", "program": "our DFT code", "energy_above_hull_meV_per_atom": 16, "magnetic_order": "antiferromagnetic", "kind_of_order_is_decided_in_this_method": false}, "notes_on_the_results": {"notes": ["The remaining notes are on the crystal's structure and ground state.", "The magnetic order is undecided, since the lowest states are too close to rank with confidence.", "Against the structure on which the magnetic orders were first compared, the lowest one's relaxation strains the crystal by up to 2.0% and shifts atoms by up to 0.10 Å.", "The ground state's bands, in r²SCAN, touch or overlap only slightly, and that functional can close a real gap."]}, "run_times": {"this_property": ["Our DFT code, r²SCAN single point with Bader charges (70 atoms, 135 k-points, spin-polarised): 10 min on 32 vCPUs (AMD EPYC)."]}}